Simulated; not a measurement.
{"formula": "ZnMn2GeO6", "space_group": "R3", "property": "effective masses", "method": {"name": "r²SCAN+U without spin–orbit coupling or phonons, as the bare bands' conductivity masses, averaged over each edge's carriers at 300 K", "program": "The DFT code and BoltzTraP2 26.3.1", "known_error": "We have no test on magnets, whose masses depend strongly on the functional and the U."}, "notes": ["A carrier's mass is the harmonic mean over directions.", "The distance to the next band is the least at one k-point, among the states within 0.1 eV of the edge.", "A density-of-states mass is that of one band with both spins which would hold as many carriers.", "The moments are held in their order, which a real crystal may have lost at 300 K. Another order, even of nearly the same energy, can halve or double a heavy mass.", "These masses can depend strongly on the U, and with the same U two codes differed by a quarter in one of our tests. Real carriers in such a crystal may hop as small polarons, which are left out.", "Coordinates of k are in the reciprocal axes of the conventional cell.", "The remaining notes are on the crystal's structure and ground state.", "In our tests on oxides, the gap in r²SCAN with a U missed measured ones by 0.5 eV on average, and was about as often too wide as too narrow.", "r²SCAN+U can choose the wrong magnetic order, or give one to a crystal that really has none."], "caution": "Some of these results are doubtful; see the notes after them.", "values": {"electron_mass_mₑ": 1.9, "electron_masses_by_direction_mₑ": {"in the ab plane": 2.0, "along c": 1.7}, "electron_density_of_states_mass_mₑ": 4.0, "effective_density_of_conduction_states_at_300_K_per_cm3": 2e+20, "conduction_bottom_at": "near k = (0.23, 0.21, 0.82)", "distance_to_the_next_conduction_band_of_its_spin_eV": 0.26, "distance_to_the_conduction_bottom_of_the_other_spin_eV": 1.03, "hole_mass_mₑ": 1.6, "hole_masses_by_direction_mₑ": {"in the ab plane": 1.7, "along c": 1.6}, "hole_density_of_states_mass_mₑ": 3.1, "effective_density_of_valence_states_at_300_K_per_cm3": 1.3e+20, "valence_top_at": "zone-boundary point k = (0.5, 0, 0.5)", "distance_to_the_next_valence_band_of_its_spin_eV": 0.26, "distance_to_the_valence_top_of_the_other_spin_eV": 1.75}, "structure": {"cell": {"a": 5.006, "c": 14.034}, "sites": [["Zn", "3a", 0, 0, 0], ["Mn", "3a", 0, 0, 0.2114], ["Mn", "3a", 0, 0, 0.7312], ["Ge", "3a", 0, 0, 0.5273], ["O", "9b", 0.0116, 0.3789, 0.7954], ["O", "9b", 0.043, 0.6917, 0.2806]], "relaxed_in": "r²SCAN+U (U = 1.7 eV on Mn)", "starting_structure": "a calculated one from the Alexandria database"}, "ground_state": {"method": "r²SCAN+U", "program": "dft", "energy_above_hull_meV_per_atom": 43, "magnetic_order": "ferromagnetic"}, "notes_on_the_results": {"notes": ["The gap of these bands, 1.01 eV, is well under HSE06's, 1.88, but HSE06 can overstate the gaps of such compounds, so either may be the nearer.", "The remaining notes are on the crystal's structure and ground state.", "The gap depends on the magnetic order: on the k-points of the final runs in r²SCAN+U, an order with opposed spins at +0.6 meV per Mn has a gap about 0.4 eV wider than the given order's."]}, "run_times": {"this_property": ["r²SCAN+U single point with band energies, 6 runs (10 atoms, 8×8×8 k-mesh, spin-polarised): from 8 s (bands at 1 k-point) to 34 s (bands at 320 k-points) on 16 vCPUs (AMD EPYC), summing to 2.0 min.", "BoltzTraP2, band interpolation and Boltzmann transport (10 atoms, 4 bands, 590 irreducible k-points): 9 s on 4 vCPUs (Intel Xeon).", "Together these used 33 vCPU-minutes."]}}